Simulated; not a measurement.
{"formula": "Ca2GaF7", "space_group": "Pnma", "property": "band gap", "method": {"name": "HSE06, without phonons or spin–orbit coupling, but for the values that name the coupling", "program": "dft"}, "values": {"band_gap_eV": 8.87, "gap_type": "direct", "valence_top_at": "Γ", "conduction_bottom_at": "Γ", "least_direct_gap_eV": 8.87, "band_gap_with_spin_orbit_eV": 8.87}, "structure": {"cell": {"a": 7.782, "b": 7.072, "c": 9.676}, "sites": [["Ca", "4c", 0.1196, 0.25, 0.2429], ["Ca", "4c", 0.3088, 0.25, 0.896], ["Ga", "4c", 0.3161, 0.25, 0.5567], ["F", "4c", 0.0435, 0.25, 0.0118], ["F", "4c", 0.0949, 0.25, 0.6289], ["F", "4c", 0.3765, 0.25, 0.1293], ["F", "8d", 0.1238, 0.5675, 0.1909], ["F", "8d", 0.2484, 0.5698, 0.9203]], "relaxed_in": "r²SCAN", "starting_structure": "a guess, made by putting other elements into another crystal's structure, and relaxing or resizing it with learned potentials"}, "ground_state": {"method": "r²SCAN", "program": "dft", "energy_above_hull_meV_per_atom": 1, "band_gap_eV": 7.4, "magnetic_order": "none"}, "notes_on_the_results": {"notes": ["Spin–orbit coupling doesn't change the gap in r²SCAN on this structure, and so is taken not to change HSE06's."], "on_the_method": {"known_error": "In our tests on 19 halides to which it gave over 6 eV, HSE06 was 2 eV narrower than the measured gap on average."}}, "run_times": {"this_property": ["HSE06 single point with band energies (40 atoms, 12 k-points, bands at 6 k-points): 37 s on 16 vCPUs (AMD EPYC).", "r²SCAN+SOC single point with band energies (40 atoms, 24 k-points, with a search for the band edges over many further k-points): 45 s on 16 vCPUs (AMD EPYC).", "Together these used 22 vCPU-minutes.", "Of these, the runs added for a study of the band edges with spin–orbit coupling (methods run: r²SCAN+SOC) used 12 vCPU-minutes.", "A calculation may also rest on runs that weren't added for it."]}}